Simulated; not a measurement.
{"formula": "K2AgYBr6", "space_group": "P2_1/c", "property": "Bader charges", "method": {"name": "r²SCAN+rVV10, with Bader's analysis of the density", "program": "our DFT code", "known_error": "In our tests on over 100 crystals, our DFT code's and VASP's mean charges of an element differed by 0.01 e in the median, and by about 0.3 e at most, in perchlorates, where our DFT code's match a calculation with all the electrons."}, "notes": ["A Bader charge is not an oxidation state: in a salt it's usually smaller, and in an alloy it also counts how the atoms share the space.", "Our own script averages the atoms' charges, and gives any maximum of the density on a bond between two like atoms of a non-metal or metalloid to those atoms.", "The remaining notes are on the crystal's structure and ground state.", "r²SCAN+rVV10 puts Cu's and Ag's filled d levels too high, so such a compound's gap is typically 1 to 2 eV too narrow, and can close."], "structure": {"cell": {"a": 7.346, "b": 7.932, "c": 12.826, "beta": 123.54}, "sites": [["K", "4e", 0.2121, 0.09, 0.7477], ["Ag", "2a", 0, 0, 0], ["Y", "2d", 0.5, 0, 0.5], ["Br", "4e", 0.1358, 0.1861, 0.4481], ["Br", "4e", 0.2701, 0.6975, 0.4488], ["Br", "4e", 0.3602, 0.0232, 0.2498]], "relaxed_in": "r²SCAN+rVV10", "starting_structure": "a calculated one from the Alexandria database"}, "values": {"mean_charges_e": {"K": 0.85, "Ag": 0.56, "Y": 2.08, "Br": -0.72}, "mean_basin_volumes_Å3": {"K": 21.5, "Ag": 20.1, "Y": 14.7, "Br": 38.9}}, "ground_state": {"method": "r²SCAN+rVV10", "program": "our DFT code", "energy_above_hull_meV_per_atom": 17, "magnetic_order": "none"}, "run_times": {"this_property": ["Our DFT code, r²SCAN+rVV10 single point with Bader charges (20 atoms, 72 k-points): 17 s on 16 vCPUs (Intel Xeon)."]}}